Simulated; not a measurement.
{"formula": "C16H16O2S", "space_group": "P-1", "property": "relaxed structure and formation energy", "method": {"name": "r²SCAN+rVV10", "program": "dft", "known_error": "On molecular and organic crystals with hydrogen in our tests, none with a Hubbard U, it put 14 formation energies 0.1 eV per atom below their measured enthalpies, and made volumes 5% too small, on average. Its competing phases and elements may have used any of our builds. Put on one zero, their energies agreed within 0.13 meV per atom in nine of ten, but about one magnetic run in fifty ended in another state."}, "notes": ["The hull is built from a list of measured and predicted phases of these elements, in the same method. Most of those were relaxed by a learned potential and then loosely by DFT, which in a few left the potential's cell as it was.", "The formation energy leaves out zero-point energy, which matters with so much hydrogen.", "The cohesive energy is relative to free atoms, and not to free molecules.", "An organic compound can lie far above the hull and still keep, since its bonds change only over high barriers.", "The groups are judged by their atoms' distances, and leave out bonds to metals.", "A label such as C1 counts that element's sites, in the structure's order.", "The formation energy is relative to graphite, H₂ molecules, O₂ molecules and orthorhombic S₈.", "Our list of phases has no other structure of this formula, so none was compared.", "In a crystal of molecules, the gap in r²SCAN+rVV10 was typically 35 to 45% narrower than by G₀W₀ in our tests."], "structure": {"cell": {"a": 7.464, "b": 8.013, "c": 11.378, "alpha": 85.6, "beta": 83.23, "gamma": 71.89}, "sites": [["C", "2i", 0.0401, 0.4417, 0.2149], ["C", "2i", 0.0661, 0.709, 0.0517], ["C", "2i", 0.1128, 0.3067, 0.9075], ["C", "2i", 0.1275, 0.4417, 0.8225], ["C", "2i", 0.2151, 0.4595, 0.1726], ["C", "2i", 0.2299, 0.5946, 0.0912], ["C", "2i", 0.2395, 0.9971, 0.3492], ["C", "2i", 0.237, 0.7051, 0.4436], ["C", "2i", 0.2516, 0.8723, 0.455], ["C", "2i", 0.246, 0.4025, 0.5194], ["C", "2i", 0.2571, 0.5818, 0.5377], ["C", "2i", 0.2781, 0.9176, 0.5656], ["C", "2i", 0.2801, 0.1799, 0.9535], ["C", "2i", 0.2945, 0.7996, 0.6638], ["C", "2i", 0.2893, 0.629, 0.6485], ["C", "2i", 0.307, 0.8654, 0.7815], ["H", "2i", 0.0316, 0.3361, 0.2784], ["H", "2i", 0.0731, 0.8148, -0.0118], ["H", "2i", 0.0937, 1.0476, 0.3258], ["H", "2i", 0.1361, 0.3705, 0.5808], ["H", "2i", 0.168, 0.9525, 0.8141], ["H", "2i", 0.2862, 0.1085, 0.3662], ["H", "2i", 0.2143, 0.6684, 0.3578], ["H", "2i", 0.2136, 0.3947, 0.4294], ["H", "2i", 0.2862, 0.0483, 0.577], ["H", "2i", 0.3416, 0.367, 0.2045], ["H", "2i", 0.3668, 0.6104, 0.0603], ["H", "2i", 0.4053, 0.9431, 0.7733], ["H", "2i", 0.3268, 0.9301, 0.2725], ["H", "2i", 0.3803, 0.3023, 0.5338], ["H", "2i", 0.3685, 0.969, 0.0479], ["H", "2i", 0.3495, 0.7598, 0.8483], ["O", "2i", 0.2453, 0.0575, 0.029], ["O", "2i", 0.4429, 0.1852, 0.9227], ["S", "2i", 0.3486, 0.4628, 0.763]], "relaxed_in": "r²SCAN+rVV10", "before_relaxation": {"source": "a measured one from the Crystallography Open Database", "space_group": "P-1", "cell": {"a": 7.651, "b": 8.088, "c": 11.751, "alpha": 83.87, "beta": 84.9, "gamma": 73.94}, "sites": [["C", "2i", 0.0253, 0.4479, 0.216], ["C", "2i", 0.0479, 0.7148, 0.055], ["C", "2i", 0.1236, 0.3023, 0.904], ["C", "2i", 0.1366, 0.438, 0.8209], ["C", "2i", 0.192, 0.4675, 0.1737], ["C", "2i", 0.205, 0.6025, 0.093], ["C", "2i", 0.2286, 0.9742, 0.3421], ["C", "2i", 0.2407, 0.6829, 0.4444], ["C", "2i", 0.2449, 0.852, 0.449], ["C", "2i", 0.2581, 0.3825, 0.5287], ["C", "2i", 0.2639, 0.5645, 0.5395], ["C", "2i", 0.2672, 0.9036, 0.5535], ["C", "2i", 0.2866, 0.1767, 0.9496], ["C", "2i", 0.2897, 0.791, 0.6522], ["C", "2i", 0.2912, 0.6191, 0.6445], ["C", "2i", 0.3044, 0.8596, 0.7643], ["H", "2i", 0.0199, 0.3568, 0.2705], ["H", "2i", 0.0557, 0.805, 0.0003], ["H", "2i", 0.123, 0.9732, 0.3041], ["H", "2i", 0.1623, 0.3565, 0.5798], ["H", "2i", 0.1905, 0.875, 0.8088], ["H", "2i", 0.2171, 0.0888, 0.3623], ["H", "2i", 0.2216, 0.6476, 0.3748], ["H", "2i", 0.2356, 0.371, 0.4513], ["H", "2i", 0.2673, 0.0177, 0.5581], ["H", "2i", 0.2976, 0.3893, 0.1995], ["H", "2i", 0.3183, 0.6163, 0.0652], ["H", "2i", 0.3331, 0.9686, 0.7494], ["H", "2i", 0.3355, 0.9386, 0.2917], ["H", "2i", 0.3727, 0.3039, 0.5482], ["H", "2i", 0.381, 0.963, 0.042], ["H", "2i", 0.399, 0.7791, 0.8059], ["O", "2i", 0.2521, 0.0497, 0.0199], ["O", "2i", 0.4412, 0.186, 0.9242], ["S", "2i", 0.35, 0.4634, 0.7636]]}}, "values": {"formation_energy_eV_per_atom": -0.164, "energy_above_hull_meV_per_atom": 130, "cohesive_energy_eV_per_atom": 5.01, "band_gap_eV": 2.69, "gap_is_direct": false, "least_direct_gap_eV": 2.74, "density_g_per_cm3": 1.41, "volume_Å3_per_atom": 9.17, "magnetic_order": "none", "covalent_groups_of_non_metals_per_formula_unit": {"C16H16O2S": 1}, "dimensions_of_bonding": 0, "is_polar": false, "nearest_neighbours_Å": {"H–O": 1.01, "C–H": 1.08, "C–O": 1.24, "C–C": 1.38, "C–S": 1.76}, "neighbours": {"C1, C2, C5, C6, C8 and C12": "1 H at 1.08 to 1.09 Å and 2 C at 1.38 to 1.40 Å (C–C–C 119 to 122°)", "C3, C9, C11 and C14": "3 C at 1.39 to 1.50 Å", "C4 and C15": "2 C at 1.40 to 1.42 Å (118 to 120° apart) and 1 S at 1.76 to 1.78 Å", "C7, C10 and C16": "3 H at 1.09 to 1.10 Å and 1 C at 1.50 Å", "C13": "2 O at 1.24 and 1.32 Å (122° apart) and 1 C at 1.47 Å", "H1, H2, H3, H4, H5, H6, H7, H8, H9, H10, H11, H12, H13, H14 and H16": "1 C at 1.08 to 1.10 Å", "H15": "1 O at 1.01 Å, facing 1 O at 1.61 Å (O–H···O 175°)", "O1": "1 H at 1.01 Å and 1 C at 1.32 Å", "O2": "1 C at 1.24 Å", "S": "2 C at 1.76 and 1.78 Å (103° apart)"}, "lowest_mixture_of_other_formulas": [{"formula": "CH4", "space_group": "I-43m", "share_of_atoms": 0.429, "formation_energy_eV_per_atom": -0.258, "structure_is_from": "the Materials Project"}, {"formula": "C", "share_of_atoms": 0.371}, {"formula": "H2O", "space_group": "R-3", "share_of_atoms": 0.171, "formation_energy_eV_per_atom": -1.067, "structure_is_from": "the Materials Project"}, {"formula": "S", "share_of_atoms": 0.029}], "energy_above_that_mixture_meV_per_atom": 130}, "measured": ["Measured at 130 K: a = 7.651 Å, b = 8.088 Å, c = 11.751 Å, α = 83.87°, β = 84.90° and γ = 73.94° (Journal of Organic Chemistry, 2013; COD 4027961). The relaxed volume is 7.5% smaller. In the measured cell, the relaxed fractional coordinates put every atom but H within 0.25 Å of its measured place, and every H within 0.66 Å. A measured place of H is often rough, above all where it was found with X-rays, which hardly see H and put it too near the atom that it is bonded to."], "notes_on_the_results": {"notes": ["DFT reaches this structure both by itself and after a learned potential has taken the relaxation's first steps. No distortion of lower symmetry was looked for, except any that an order of spins or orbitals brings, so the crystal may be unstable against one.", "Its volume ends 7% smaller than in the measured structure from which it began. The calculation leaves out thermal and zero-point expansion.", "The strongest bonds, judged by their lengths, form separate C₁₆H₁₆O₂S groups, and the shortest contact between those is H–O at 1.61 Å. Between atoms other than H it is O–O at 2.61 Å.", "No moments survive from a start with parallel spins.", "The band gap is indirect, from a point near k = (0.13, 0.34, 0.4) to the zone-boundary point k = (0.5, 0, 0.5). The least direct gap lies at the zone-boundary point k = (0.5, 0, 0.5). Here k is in the reciprocal axes of the conventional cell."]}, "run_times": {"relaxation_and_ground_state": ["The learned potential PET-MAD, first guess at the structure, which DFT may not use (70 atoms): 63 s on 4 vCPUs (AMD EPYC).", "r²SCAN+rVV10 single point, 2 runs (70 atoms, 18 k-points, spin-polarised): 14 to 18 s each on 16 vCPUs (AMD EPYC).", "r²SCAN+rVV10 relaxation, 5 runs (70 atoms): from 7 s (18 k-points, 2 steps) to 1.9 min (18 k-points, 15 steps) on 16 vCPUs, summing to 3.2 min.", "r²SCAN+rVV10 single point with band energies, 2 runs (70 atoms, 18 k-points): 13 s (bands at 22 k-points) and 27 s (bands at 96 k-points) on 16 vCPUs (AMD EPYC).", "Together these used 75 vCPU-minutes."]}}